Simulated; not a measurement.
{"formula": "BaMgAuSn2", "space_group": "I-4m2", "property": "electric field gradients and quadrupole couplings", "method": {"name": "r²SCAN", "program": "dft", "known_error": "These runs use's own PAW data, which differ from the ground state's."}, "notes": ["The gradients are for atoms at rest. Vzz is the tensor's principal value of largest size. A coupling is the size of eQVzz/h, for the isotope's tabulated quadrupole moment Q (Stone, IAEA, INDC(NDS)-0833, 2021).", "Spin–orbit coupling is left out, which can move the gradients at and beside Au and Sn. In our tests it moved some heavy elements' by next to nothing, and Bi's in Bi₂Se₃ by over half."], "caution": "Some of these results are doubtful; see the notes after them.", "structure": {"cell": {"a": 4.759, "c": 12.123}, "sites": [["Ba", "2a", 0, 0, 0], ["Mg", "2c", 0, 0.5, 0.25], ["Au", "2d", 0, 0.5, 0.75], ["Sn", "4e", 0, 0, 0.3802]], "relaxed_in": "r²SCAN", "starting_structure": "a calculated one from the Alexandria database"}, "values": {"sites": {"Ba": {"Vzz_1e21_V_per_m2": 2.32, "asymmetry": 0.0, "isotope": "137Ba", "quadrupole_coupling_size_MHz": 13.2, "highest_NQR_line_MHz": 6.61}, "Mg": {"Vzz_1e21_V_per_m2": -0.98, "asymmetry": 0.0, "isotope": "25Mg", "quadrupole_coupling_size_MHz": 4.73, "highest_NQR_line_MHz": 1.42}, "Au": {"Vzz_1e21_V_per_m2": -4.81, "asymmetry": 0.0, "Vzz_axis": "along c", "isotope": "197Au", "quadrupole_coupling_size_MHz": 63.6, "highest_NQR_line_MHz": 31.8}, "Sn": {"Vzz_1e21_V_per_m2": -16.0, "asymmetry": 0.38}}}, "ground_state": {"method": "r²SCAN", "program": "dft", "energy_above_hull_meV_per_atom": 54, "magnetic_order": "none"}, "notes_on_the_results": {"notes": ["By Löwdin's projections in the DFT code, Au's d orbitals hold 9.70 electrons, and dxy + dx²−y² − (dxz + dyz)/2 − dz² is +0.02, with z along the axis of Vzz. These counts move charge from anions to cations, so they compare only between sites with like neighbours, and to about 0.03 electron. A positive imbalance makes Vzz more positive, but uneven p orbitals, which aren't counted, often outweigh it.", "The gradient at Au is less sure than the known error says. Those of linear gold(I) were 11 to 38% too small, and those of square-planar gold(III) up to 1.9 mm/s off, most of all where the measured one is near zero.", "At Ba, Mg and Sn, a coarser mesh of k-points may change the gradient by up to a quarter, or by 0.04 × 10²¹ V/m² where it is small."]}, "run_times": {"this_property": ["r²SCAN single point with electric field gradients (5 atoms, 3,087 k-points): 75 s on 4 vCPUs (Intel Xeon).", "r²SCAN single point with electric field gradients on a coarser k-mesh as a check (5 atoms, 1,600 k-points): 32 s on 4 vCPUs (Intel Xeon).", "r²SCAN single point (5 atoms, 800 k-points): 23 s on 4 vCPUs (Intel Xeon).", "Together these used 8.7 vCPU-minutes."]}}